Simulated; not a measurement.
{"material": "amorphous Sb₂₈Ge₁₃Ga₆Te₅₃", "nominal_atomic_percent": {"Ga": 6.0, "Ge": 13.0, "Sb": 28.0, "Te": 53.0}, "how_its_cells_were_made": "A learned potential (a NEP) cooled 6 melts of about 100 atoms (starting temperature 1200 K) at 0.7 to 2.1 K/ps, under 0.3 GPa, and another, PET-MAD, annealed them. VASP, in r²SCAN+rVV10 without spin, then relaxed each glass's atoms and volume at 0 K. The melts were cooled under a load, which was chosen to bring six trial glasses near their measured densities. So fast a quench leaves more disorder than a real glass has, and the composition may really crystallise or unmix.", "cell": "Number 6 of 6. One cell's values scatter about the glass's.", "atoms_in_the_cell": {"Ga": 6, "Ge": 13, "Sb": 28, "Te": 53}, "structure": {"method": "A learned potential's quench, last relaxed in r²SCAN+rVV10 by our DFT code.", "cubic_cell_side_angstrom": 14.871, "positions_angstrom": {"Ga": [[3.42, 10.23, 5.35], [7.57, 5.42, 5.16], [12.71, 4.29, 14.35], [0.49, 5.92, 2.01], [1.85, 10.02, 9.22], [7.08, 12.64, 5.07]], "Ge": [[14.81, 8.16, 13.87], [6.85, 14.11, 12.63], [3.69, 6.69, 4.57], [2.32, 1.84, 2.2], [1.63, 4.14, 13.96], [7.37, 1.3, 3.6], [3.41, 0.56, 12.99], [13.02, 3.06, 10.8], [6.37, 3.24, 4.91], [10.78, 0.02, 4.68], [9.06, 2.94, 12.5], [10.4, 0.58, 8.62], [14.37, 13.83, 3.31]], "Sb": [[7.27, 9.84, 2.6], [12.02, 5.06, 7.5], [5.02, 2.21, 7.01], [3.15, 0.24, 5.75], [11.16, 11.31, 3.67], [11.48, 11.81, 10.26], [10.04, 0.74, 0.96], [4.45, 6.17, 8.48], [11.64, 6.7, 11.68], [6.89, 4.18, 1.45], [10.81, 13.98, 12.11], [12.39, 9.68, 7.88], [11.19, 6.9, 3.71], [6.94, 10.06, 7.89], [2.08, 2.12, 9.86], [10.18, 12.87, 7.85], [8.11, 7.98, 13.93], [9.06, 10.63, 11.3], [0.14, 9.57, 3.29], [13.98, 1.19, 7.17], [3.11, 12.67, 2.2], [3.59, 10.97, 12.85], [12.64, 9.18, 4.95], [7.73, 6.94, 11.14], [5.76, 3.54, 11.55], [4.63, 13.33, 14.22], [3.75, 7.64, 12.54], [14.22, 11.47, 12.17]], "Te": [[1.01, 1.83, 4.8], [4.99, 11.95, 6.61], [3.09, 12.06, 10.33], [0.71, 6.11, 4.62], [3.84, 2.63, 14.57], [3.03, 4.21, 6.92], [8.65, 10.54, 5.6], [0.93, 0.94, 12.22], [6.28, 9.93, 14.73], [7.64, 0.11, 6.06], [14.12, 5.5, 12.44], [5.86, 7.24, 6.16], [12.62, 13.42, 6.09], [13.51, 7.68, 1.44], [12.48, 9.45, 13.11], [4.53, 4.35, 3.3], [11.49, 1.96, 13.62], [1.56, 12.03, 4.7], [10.02, 9.58, 1.72], [13.03, 4.78, 4.57], [14.62, 11.34, 8.37], [9.74, 6.64, 6.23], [13.49, 7.28, 8.78], [1.15, 10.87, 14.43], [6.76, 4.52, 9.02], [1.33, 8.2, 11.05], [5.59, 8.68, 10.57], [13.05, 13.48, 13.73], [4.44, 0.23, 3.02], [7.42, 1.4, 14.25], [9.54, 2.92, 2.69], [7.04, 12.65, 2.48], [1.45, 14.71, 8.3], [8.85, 12.59, 13.7], [8.55, 1.07, 10.45], [1.13, 14.45, 1.13], [14.6, 3.82, 8.66], [3.3, 5.0, 11.28], [14.61, 3.51, 1.19], [7.52, 12.33, 9.56], [7.9, 6.45, 2.69], [4.72, 0.92, 10.65], [9.29, 8.46, 9.27], [10.67, 4.31, 10.12], [12.73, 0.45, 9.82], [2.59, 6.3, 0.52], [12.52, 0.86, 2.74], [2.41, 8.56, 7.11], [10.61, 5.85, 14.33], [4.01, 8.99, 3.12], [10.76, 2.18, 6.55], [6.25, 5.84, 13.96], [13.46, 11.58, 1.87]]}}, "density": {"method": "The volume that VASP's r²SCAN+rVV10 gave after the learned potential's quench.", "known_error": "It was about 4% under the measured density in 32 chalcogenide glasses and films.", "g_per_cm3": 5.82}, "thermal_conductivity": {"method": "Calculated by the harmonic theory of Allen and Feldman, in r²SCAN+rVV10 without spin, by our plane-wave PAW DFT code. That relaxed the cell's atoms again at its volume, to 0.003 eV/Å, and found its force constants by perturbation theory, at 420 eV and Γ. They were interpolated to 4×4×4 wavevectors. The long-ranged forces of the Born charges are left out in this cell, where the filled and empty levels at that k-point, which may be a defect's, lie within 0.5 eV, and the levels there are smeared by 0.05 eV. A mode's diffusivity sums its couplings to the others by the heat flux, and we gave that sum's delta function a Gaussian's standard deviation of 0.29 meV, which is four spacings of the lower half of the modes. The modes have Bose–Einstein statistics, and the structure is frozen at every temperature. Anharmonicity, the long free paths of sound waves, any electrons' heat and a film's interfaces are left out.", "known_error": "It usually reads low, and it failed its check on changes. For about 35 chalcogenide glasses and films at room temperature, it gave a median of about 0.75 of the measured value, and 0.6 to 1.15 for eight in ten. Most bulk selenides read about 0.7, as did Ge₂Sb₂Te₅, the best-measured film, while one laboratory's films and two Te-rich glasses mostly read high. It followed the changes among bulk Ge–Ga–Se glasses, but among like tellurides it did worse than assuming none. Other temperatures are unchecked, and many such glasses soften or crystallise below 600 K.", "at_300_k_w_per_m_k": 0.175, "along_x_y_and_z_at_300_k_w_per_m_k": [0.174, 0.169, 0.182], "by_temperature_w_per_m_k": {"100 K": 0.163, "150 K": 0.17, "200 K": 0.173, "250 K": 0.175, "300 K": 0.175, "400 K": 0.176, "500 K": 0.176, "600 K": 0.177}}, "notes_on_the_results": {"remarks": ["1 of the 6 melts showed Bragg peaks at first, and ended amorphous only when cooled again, faster."]}, "run_times": ["r²SCAN+rVV10 relaxation, perturbation theory and Allen–Feldman sums in our DFT code (100 atoms): 4,025 s on 16 vCPUs (AMD EPYC)."]}